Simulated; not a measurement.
{"material": "Ga(010) on TaB(111) (CrB structure)", "family": "metal films on borides", "design": {"metal": "Ga(010)", "substrate": "TaB(111)"}, "interface": "Ga(010) on TaB(111) (CrB structure)", "metal_structure": "α-gallium", "model": "A clean film on a clean face, at 0 K. It is strained to a common cell with at least six of its atoms to a layer, and never to a smaller one or a multiple of that, even where the two lattices match, so it usually meets the face at many different sites. The work of adhesion is the work to part them, or twice the metal's surface energy if that is less. The contact angle follows from it by the Young–Dupré equation.", "method": "r²SCAN+rVV10 with PAW at 450 eV, in the DFT code. The learned potential PET-MAD searched for the face's reconstruction and the film's placing, and DFT relaxed the lowest that it found, with the ceramic's lower half held and the film's outer layers rigid. There is no dipole correction. Each material's crystal and surface energy, and an insulator's band edges, were calculated once beforehand, and aren't among this design's timed runs.", "check_against_measurements": {"summary": "The work of adhesion was compared with published wetting, mostly read at second hand (Samsonov 1973, Passerone 2006 and 2007, and others). Nearly all is of liquid drops, whose works were divided by 0.78, the median ratio of the liquids' measured tensions to the calculated surface energies. On 18 pairs, changes were 1.21 J/m² off, against 1.36 for predicting none. All 18 were calculated to wet fully, though 13 were measured at over 90°, perhaps on oxidised faces. Each value is then twice the metal's surface energy, whatever the substrate. With one disputed pair, Cu on TiB₂, the method is no better than predicting no change. The height is unchecked. Those pairs are all on TiB₂, ZrB₂ and HfB₂, so the other borides are unchecked, as are films of Sb, Bi and compounds.", "properties": {"work of adhesion": {"bar": "missed, with an error in a change of 1.21 J/m² where at most 0.45 was allowed, and 55% of signs right where 80% were needed", "least_change_taken_as_resolved": "1.3 J/m²"}}}, "caution": "Some of these results are doubtful; see the notes after them.", "work_of_adhesion_J_per_m2": 2.64, "work_to_part_J_per_m2": 2.81, "work_to_part_before_sides_relax_J_per_m2": 3.58, "work_to_part_by_PET_MAD_J_per_m2": 2.75, "contact_angle_degrees": 0, "metal_surface_energy_J_per_m2": 1.32, "ceramic_surface_energy_mean_of_both_faces_J_per_m2": 3.65, "first_layer_above_highest_ceramic_atom_angstrom": 1.66, "first_layer_to_nearest_ceramic_atom": {"Ga–B": {"least_angstrom": 2.14, "mean_angstrom": 2.21}, "Ga–Ta": {"least_angstrom": 2.72, "mean_angstrom": 2.78}}, "in_the_top_angstrom_of_a_cell_of_the_bare_face": "2 B and 2 Ta", "area_angstrom2": 81.4, "film_principal_strains": [0.0139, 0.0018], "angle_as_laid_between_film_shortest_in_plane_bond_and_face_shortest_repeat_degrees": 55.8, "k_mesh": [6, 2, 1], "crystals": ["TaB is indexed in Cmcm, with a = 3.272 Å, b = 8.666 Å, c = 3.150 Å, as DFT relaxed it. It started from the Crystallography Open Database's entry 2310099, which PET-MAD relaxed first.", "Ga is indexed in Cmce, with a = 4.461 Å, b = 7.564 Å, c = 4.491 Å, as DFT relaxed it."], "structure_relaxed_by_PET_MAD": {"cell_angstrom": [[1.156, 4.393, 0.0], [-17.371, 4.393, 0.0], [0.0, 0.0, 29.592]], "elements": ["B", "B", "B", "B", "Ta", "Ta", "Ta", "Ta", "Ta", "Ta", "Ta", "Ta", "B", "B", "B", "B", "B", "B", "B", "B", "Ta", "Ta", "Ta", "Ta", "Ta", "Ta", "Ta", "Ta", "B", "B", "B", "B", "B", "B", "B", "B", "Ta", "Ta", "Ta", "Ta", "Ta", "Ta", "Ta", "Ta", "B", "B", "B", "B", "B", "B", "B", "B", "Ta", "Ta", "Ta", "Ta", "Ta", "Ta", "Ta", "Ta", "B", "B", "B", "B", "Ga", "Ga", "Ga", "Ga", "Ga", "Ga", "Ga", "Ga", "Ga", "Ga", "Ga", "Ga", "Ga", "Ga", "Ga", "Ga", "Ga", "Ga", "Ga", "Ga", "Ga", "Ga", "Ga", "Ga", "Ga", "Ga", "Ga", "Ga", "Ga", "Ga", "Ga", "Ga", "Ga", "Ga", "Ga", "Ga", "Ga", "Ga", "Ga", "Ga", "Ga", "Ga", "Ga", "Ga", "Ga", "Ga", "Ga", "Ga"], "positions_angstrom": [[-3.413, 3.931, 5.5], [-8.044, 3.931, 5.5], [-12.676, 3.931, 5.5], [-16.152, 8.323, 5.5], [0.015, 1.878, 5.654], [-4.616, 1.878, 5.654], [-8.092, 6.27, 5.654], [-12.724, 6.27, 5.654], [-1.126, 4.546, 6.122], [-5.758, 4.546, 6.122], [-10.39, 4.546, 6.122], [-15.021, 4.546, 6.122], [-2.376, 2.531, 6.036], [-7.007, 2.531, 6.036], [-10.483, 6.923, 6.036], [-15.115, 6.923, 6.036], [-3.39, 1.636, 7.627], [-6.866, 6.029, 7.627], [-11.498, 6.029, 7.627], [-16.129, 6.029, 7.627], [-3.495, 4.016, 7.821], [-8.126, 4.016, 7.821], [-12.758, 4.016, 7.821], [-16.234, 8.408, 7.821], [-1.14, 2.262, 8.265], [-5.771, 2.262, 8.265], [-9.247, 6.654, 8.265], [-13.879, 6.654, 8.265], [-1.254, 4.64, 8.452], [-5.886, 4.64, 8.452], [-10.518, 4.64, 8.452], [-15.149, 4.64, 8.452], [-2.228, 3.753, 9.847], [-6.858, 3.755, 9.842], [-11.494, 3.755, 9.848], [-14.969, 8.145, 9.859], [-3.491, 1.734, 10.024], [-6.969, 6.13, 10.016], [-11.603, 6.13, 10.026], [-16.231, 6.127, 10.036], [0.025, 4.375, 10.463], [-4.605, 4.376, 10.445], [-9.239, 4.38, 10.436], [-13.872, 4.376, 10.454], [-1.23, 2.361, 10.661], [-5.867, 2.365, 10.649], [-9.349, 6.759, 10.644], [-13.978, 6.758, 10.661], [-2.216, 1.474, 12.001], [-5.695, 5.868, 11.989], [-10.314, 5.865, 12.0], [-14.942, 5.863, 12.028], [-2.348, 3.833, 12.227], [-6.978, 3.844, 12.231], [-11.589, 3.842, 12.249], [-15.074, 8.236, 12.269], [-0.005, 2.099, 12.721], [-4.639, 2.099, 12.678], [-8.105, 6.497, 12.631], [-12.725, 6.485, 12.672], [-0.083, 4.484, 12.768], [-4.708, 4.489, 12.731], [-9.32, 4.482, 12.734], [-13.964, 4.467, 12.761], [-1.254, 6.058, 14.235], [-5.863, 6.181, 14.226], [-9.281, 10.505, 14.269], [-13.954, 10.546, 14.28], [-2.63, 8.51, 14.705], [-6.923, 8.746, 14.708], [-10.499, 13.137, 14.709], [-15.325, 12.995, 14.74], [-2.278, 5.175, 16.476], [-5.986, 5.214, 16.529], [-10.46, 7.398, 16.559], [-15.547, 9.409, 16.91], [-4.038, 7.118, 16.467], [-8.582, 9.029, 16.49], [-13.037, 9.774, 16.564], [-17.098, 11.508, 16.148], [-3.652, 8.083, 18.885], [-7.995, 9.181, 18.885], [-12.338, 10.279, 18.885], [-16.681, 11.377, 18.885], [-1.1, 8.983, 18.885], [-5.442, 10.081, 18.885], [-9.785, 11.179, 18.885], [-14.128, 12.277, 18.885], [-4.23, 5.886, 20.31], [-8.573, 6.984, 20.31], [-12.916, 8.083, 20.31], [-17.259, 9.181, 20.31], [-1.678, 6.787, 20.31], [-6.02, 7.885, 20.31], [-10.363, 8.983, 20.31], [-14.706, 10.081, 20.31], [-1.481, 7.534, 22.667], [-5.824, 8.632, 22.667], [-10.167, 9.73, 22.667], [-14.509, 10.828, 22.667], [-3.271, 9.532, 22.667], [-7.614, 10.63, 22.667], [-11.956, 11.728, 22.667], [-16.299, 12.826, 22.667], [-2.059, 5.337, 24.092], [-6.402, 6.435, 24.092], [-10.744, 7.534, 24.092], [-15.087, 8.632, 24.092], [-3.849, 7.336, 24.092], [-8.192, 8.434, 24.092], [-12.534, 9.532, 24.092], [-16.877, 10.63, 24.092]]}, "structure_relaxed_by_DFT": {"cell_angstrom": [[1.156, 4.393, 0.0], [-17.371, 4.393, 0.0], [0.0, 0.0, 29.592]], "elements": ["B", "B", "B", "B", "Ta", "Ta", "Ta", "Ta", "Ta", "Ta", "Ta", "Ta", "B", "B", "B", "B", "B", "B", "B", "B", "Ta", "Ta", "Ta", "Ta", "Ta", "Ta", "Ta", "Ta", "B", "B", "B", "B", "B", "B", "B", "B", "Ta", "Ta", "Ta", "Ta", "Ta", "Ta", "Ta", "Ta", "B", "B", "B", "B", "B", "B", "B", "B", "Ta", "Ta", "Ta", "Ta", "Ta", "Ta", "Ta", "Ta", "B", "B", "B", "B", "Ga", "Ga", "Ga", "Ga", "Ga", "Ga", "Ga", "Ga", "Ga", "Ga", "Ga", "Ga", "Ga", "Ga", "Ga", "Ga", "Ga", "Ga", "Ga", "Ga", "Ga", "Ga", "Ga", "Ga", "Ga", "Ga", "Ga", "Ga", "Ga", "Ga", "Ga", "Ga", "Ga", "Ga", "Ga", "Ga", "Ga", "Ga", "Ga", "Ga", "Ga", "Ga", "Ga", "Ga", "Ga", "Ga", "Ga", "Ga"], "positions_angstrom": [[-3.413, 3.931, 5.5], [-8.044, 3.931, 5.5], [-12.676, 3.931, 5.5], [-16.152, 8.323, 5.5], [0.015, 1.878, 5.654], [-4.616, 1.878, 5.654], [-8.092, 6.27, 5.654], [-12.724, 6.27, 5.654], [-1.126, 4.546, 6.122], [-5.758, 4.546, 6.122], [-10.39, 4.546, 6.122], [-15.021, 4.546, 6.122], [-2.376, 2.531, 6.036], [-7.007, 2.531, 6.036], [-10.483, 6.923, 6.036], [-15.115, 6.923, 6.036], [-3.39, 1.636, 7.627], [-6.866, 6.029, 7.627], [-11.498, 6.029, 7.627], [-16.129, 6.029, 7.627], [-3.495, 4.016, 7.821], [-8.126, 4.016, 7.821], [-12.758, 4.016, 7.821], [-16.234, 8.408, 7.821], [-1.14, 2.262, 8.265], [-5.771, 2.262, 8.265], [-9.247, 6.654, 8.265], [-13.879, 6.654, 8.265], [-1.254, 4.64, 8.452], [-5.886, 4.64, 8.452], [-10.518, 4.64, 8.452], [-15.149, 4.64, 8.452], [-2.234, 3.756, 9.85], [-6.862, 3.759, 9.834], [-11.498, 3.761, 9.843], [-14.974, 8.151, 9.855], [-3.509, 1.743, 10.03], [-6.986, 6.137, 10.024], [-11.616, 6.138, 10.028], [-16.248, 6.136, 10.044], [0.02, 4.388, 10.465], [-4.609, 4.388, 10.446], [-9.244, 4.394, 10.432], [-13.873, 4.392, 10.446], [-1.242, 2.38, 10.657], [-5.875, 2.378, 10.634], [-9.348, 6.776, 10.63], [-13.982, 6.774, 10.646], [-2.227, 1.486, 12.001], [-5.705, 5.877, 12.001], [-10.31, 5.884, 11.987], [-14.945, 5.878, 12.018], [-2.356, 3.849, 12.229], [-6.973, 3.847, 12.198], [-11.583, 3.854, 12.226], [-15.066, 8.245, 12.252], [-0.019, 2.119, 12.703], [-4.647, 2.117, 12.651], [-8.104, 6.513, 12.621], [-12.736, 6.516, 12.642], [-0.106, 4.501, 12.764], [-4.721, 4.507, 12.733], [-9.339, 4.498, 12.731], [-13.975, 4.49, 12.733], [-1.247, 6.046, 14.203], [-5.828, 6.222, 14.226], [-9.33, 10.368, 14.198], [-13.939, 10.508, 14.238], [-2.776, 8.411, 14.662], [-6.992, 8.687, 14.608], [-10.569, 13.12, 14.617], [-15.296, 12.96, 14.652], [-2.313, 5.001, 16.321], [-6.329, 4.906, 16.409], [-10.476, 7.339, 16.414], [-15.552, 9.498, 16.798], [-4.111, 6.887, 16.34], [-8.614, 9.002, 16.417], [-13.03, 9.703, 16.516], [-17.065, 11.546, 15.96], [-3.619, 8.084, 18.785], [-7.962, 9.182, 18.785], [-12.304, 10.281, 18.785], [-16.647, 11.379, 18.785], [-1.066, 8.985, 18.785], [-5.409, 10.083, 18.785], [-9.752, 11.181, 18.785], [-14.094, 12.279, 18.785], [-4.197, 5.888, 20.209], [-8.54, 6.986, 20.209], [-12.882, 8.084, 20.209], [-17.225, 9.182, 20.209], [-1.644, 6.788, 20.209], [-5.987, 7.886, 20.209], [-10.33, 8.985, 20.209], [-14.672, 10.083, 20.209], [-1.448, 7.535, 22.566], [-5.79, 8.633, 22.566], [-10.133, 9.732, 22.566], [-14.476, 10.83, 22.566], [-3.238, 9.534, 22.566], [-7.58, 10.632, 22.566], [-11.923, 11.73, 22.566], [-16.266, 12.828, 22.566], [-2.026, 5.339, 23.991], [-6.368, 6.437, 23.991], [-10.711, 7.535, 23.991], [-15.054, 8.633, 23.991], [-3.816, 7.338, 23.991], [-8.158, 8.436, 23.991], [-12.501, 9.534, 23.991], [-16.844, 10.632, 23.991]]}, "work_of_adhesion_is_capped": "The calculated work to part is larger than the metal's own work of cohesion, so the work of adhesion is the latter. The work to part is the interface's, and a margin of under about 0.1 J/m² doesn't settle which would break first.", "notes_on_the_results": {"warnings": ["The first layer's atoms have moved sideways against one another by 1.3 Å in rms, so that layer has turned or rearranged under the rest of the film, and the results are for that structure. In PET-MAD this placing takes 2.75 J/m² to part, against a median of 2.67 for all 16.", "Ga(010) is a costly face of α-Ga (1.32 J/m², against 0.75 for (100) by the same method), so it overstates how strongly gallium can hold."]}, "run_times": ["search of a film's placings with PET-MAD (112 atoms): 103 s on 16 vCPUs (AMD EPYC).", "r²SCAN+rVV10 relaxation of a slab, 6 runs (48 to 112 atoms): 44 to 1,434 s each on 16 vCPUs (AMD EPYC, Intel Xeon)."]}